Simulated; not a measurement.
{"material": "amorphous SiO₂/largely crystalline HfO₂ with an oxide layer of 50% Bi and 50% Ca", "family": "dipole layers between amorphous silica and largely crystalline hafnia", "design": {"dopant": "Ca", "codopant": "Bi", "share": 50}, "added_cations_1e14_per_cm2": {"Bi": 3.63, "Ca": 3.63}, "method": "Learned potentials made this structure. NEP89 quenched the two films, and PET-MAD relaxed them, and then, with every mass set to 25 u, melted the middle of the stack at 5000 K, held it at 3200 K for 4.5 ps, cooled it to 1400 K in 9 ps and then to 100 K, and relaxed it. r²SCAN at 500 eV (PAW, Γ point, dipole correction) then relaxed it for up to 12 steps, towards 0.12 eV/Å. Atoms tagged 0 stayed where the potentials put them, and those tagged 2 moved as one body. The undoped stacks' and crystalline oxides' values were calculated beforehand in the DFT code, with the same PAW files. A threshold shift is the vacuum step of a blank, which is the same stack with a layer of HfO₂, less this stack's.", "check_against_measurements": "This method missed its check: for six elements, differences between mean shifts were 0.32 V off, where 0.25 was allowed and predicting no change gives 0.44. That supports a large change's direction, and not its size. The other quantities are unchecked. No measured shift was compared for Bi. No measured shift was compared for Ca.", "limits": "There is no silicon channel, gate metal or fixed charge, and the layer was put at the interface by hand. The potentials have no explicit long-range electrostatics. PET-MAD's energies favour large dipoles more than r²SCAN's do, so it probably exaggerates differences between layers. The slab's free faces can set its gap. The melt's height is fixed by an assumed volume for each oxide, which the added thickness mostly repeats.", "note": "This is one small glass. Its step scatters from glass to glass by 0.6 to 1.2 V, depending on the layer, so only the mean of many is a prediction. A state's shares are as the DFT code divides it among the atoms, and another division would give other shares.", "zero_of_the_shifts": "The blank only adds HfO₂ to HfO₂, which should shift nothing, yet its vacuum step lies 0.26 ± 0.05 V from that of the stack with no layer, for an unknown cause. So the zero of these shifts is unsure by about that much, and those from the blank were mostly more negative than the measured ones.", "threshold_shift_of_all_cells_V": {"mean": -0.897, "standard_error": 0.081, "cells": 127, "mean_from_the_stack_with_no_layer": -0.626}, "r2SCAN": {"vacuum_step_hafnia_less_silica_eV": -0.119, "slab_gap_eV": 3.725, "highest_filled_state_shares": {"Si": 0.01, "O": 0.82, "Hf": 0.02, "Ca": 0.01, "Bi": 0.14}, "lowest_empty_state_shares": {"Si": 0.01, "O": 0.43, "Hf": 0.04, "Ca": 0.05, "Bi": 0.47}, "threshold_shift_V": -1.813, "largest_force_left_eV_per_angstrom": 0.096, "dopants": {"Bi": {"effective_coordination_number": 3.29, "oxygen_bond_angstrom": 2.154, "share_of_its_oxygens_on_Si": 0.27, "share_of_its_oxygens_on_Hf": 0.64}, "Ca": {"effective_coordination_number": 4.55, "oxygen_bond_angstrom": 2.367, "share_of_its_oxygens_on_Si": 0.62, "share_of_its_oxygens_on_Hf": 0.44}}, "Si_O_Si_bridges": 42, "oxygens_on_one_Si": 12, "O_O_bonds": 0}, "structure_from_the_learned_potentials": {"cell_angstrom": [10.5, 10.5, 29.0], "elements": "Si O O O O Si Si O O O Si O Si O O Si Si O Si Si O O O O O O O Si O O Si O O O O O O O Si O Si Si O O Si O Si O O O O Si O O O O Si O O O Si O O Si O O Si O O Si Si Si O Hf Hf O O O O O O O O Hf O Hf O O O O O Hf O Hf O Hf O O O O O Hf Hf O O Hf Hf O O O O O Hf Hf O O O O Hf Hf O O O O Hf Hf O O O O Hf Hf O O Hf Hf O Hf Hf O O O Hf O Ca O Bi Ca O O O O Bi O O Bi Ca Bi O O Ca O", "tags": "000001011011011100101010101100101100001101100101011011011110000110100100221222121111112221212121122121112212111222111122122112111222222112212211111111111111111111", "positions_angstrom": [[2.89, 8.423, 5.769], [7.888, 6.806, 6.117], [8.286, 2.009, 7.096], [9.665, 8.575, 5.621], [4.387, 8.602, 5.194], [9.802, 3.228, 12.481], [6.776, 9.222, 8.651], [4.19, 3.404, 9.673], [8.308, 5.704, 10.699], [8.072, 8.752, 7.787], [5.037, 5.979, 17.216], [0.408, 5.547, 10.077], [1.938, 3.24, 6.836], [7.195, 10.449, 9.626], [8.699, 8.77, 12.313], [9.499, 6.239, 9.751], [1.843, 8.073, 8.31], [3.144, 2.26, 6.357], [9.906, 8.894, 11.287], [1.388, 6.0, 6.311], [6.186, 2.065, 10.547], [4.971, 0.527, 5.604], [1.855, 3.949, 15.347], [1.742, 9.541, 5.412], [6.072, 5.438, 11.671], [8.966, 5.626, 8.306], [9.696, 7.829, 10.016], [7.59, 5.18, 12.136], [0.643, 9.047, 7.769], [0.4, 2.81, 6.532], [0.297, 1.278, 10.152], [2.182, 4.626, 6.073], [3.436, 8.741, 12.286], [0.183, 4.671, 12.493], [7.006, 9.18, 5.359], [5.868, 2.868, 6.048], [1.496, 6.551, 7.842], [10.315, 5.756, 6.014], [2.222, 8.015, 11.508], [6.364, 7.951, 9.601], [8.16, 8.385, 6.192], [6.685, 0.595, 11.075], [10.207, 2.478, 13.815], [10.125, 0.452, 6.141], [8.85, 5.644, 6.682], [1.941, 1.564, 10.12], [0.329, 9.528, 6.231], [2.222, 8.208, 9.875], [4.987, 1.571, 8.108], [10.146, 2.449, 11.076], [2.231, 6.406, 11.837], [9.874, 1.693, 7.113], [10.334, 10.345, 10.697], [5.388, 10.127, 11.441], [2.157, 7.042, 5.334], [0.786, 8.48, 12.088], [4.522, 9.908, 12.84], [2.227, 3.952, 11.083], [7.612, 0.737, 12.323], [5.635, 9.435, 7.524], [4.702, 1.822, 6.515], [6.578, 3.609, 8.41], [3.113, 8.473, 7.386], [1.26, 5.177, 11.396], [10.499, 6.501, 18.153], [1.97, 3.516, 8.421], [2.593, 3.038, 9.829], [10.328, 1.296, 8.598], [8.047, 4.34, 6.218], [5.508, 2.595, 9.229], [7.188, 3.207, 6.94], [5.518, 9.542, 5.91], [3.453, 2.037, 21.978], [10.452, 0.567, 23.372], [10.456, 3.316, 15.696], [6.948, 2.037, 21.983], [5.198, 4.524, 23.748], [5.204, 6.966, 23.799], [5.153, 8.625, 20.228], [5.204, 9.774, 23.745], [0.022, 3.542, 17.955], [8.568, 5.894, 19.659], [8.714, 8.946, 19.931], [3.479, 9.902, 19.683], [1.76, 0.552, 20.024], [10.372, 4.965, 19.499], [10.45, 4.565, 21.791], [10.447, 7.288, 21.986], [10.458, 9.816, 21.787], [8.742, 8.218, 15.558], [1.705, 9.771, 23.742], [4.812, 9.17, 16.642], [3.45, 4.566, 21.793], [3.322, 4.517, 19.673], [10.451, 2.039, 21.985], [7.056, 4.609, 19.606], [1.745, 8.504, 20.1], [3.451, 7.286, 21.989], [8.699, 4.524, 23.747], [0.77, 9.107, 17.8], [6.955, 7.284, 21.98], [1.685, 1.936, 18.538], [1.888, 7.225, 18.226], [1.747, 5.812, 19.76], [1.705, 1.713, 23.795], [3.454, 0.567, 23.37], [5.25, 1.915, 18.342], [8.697, 6.969, 23.806], [9.473, 5.014, 15.532], [10.186, 0.991, 18.753], [5.203, 3.628, 20.11], [3.457, 9.811, 21.788], [6.951, 5.818, 23.375], [8.699, 3.154, 22.274], [6.396, 5.912, 18.097], [1.302, 1.491, 16.447], [3.524, 8.661, 18.05], [3.873, 0.782, 13.338], [6.95, 0.569, 23.374], [8.7, 8.404, 22.271], [2.042, 6.882, 16.239], [1.698, 4.521, 23.747], [8.705, 9.777, 23.739], [3.81, 6.026, 18.35], [8.67, 2.216, 18.151], [1.7, 8.402, 22.271], [8.992, 1.981, 16.253], [3.07, 9.966, 15.619], [7.294, 0.905, 18.702], [5.199, 1.718, 23.801], [5.2, 3.156, 22.273], [5.204, 8.402, 22.272], [1.695, 6.963, 23.801], [6.951, 9.814, 21.79], [10.446, 5.817, 23.377], [6.774, 9.733, 19.64], [1.658, 3.316, 20.114], [1.702, 3.155, 22.271], [3.448, 5.816, 23.378], [8.712, 3.368, 20.031], [8.699, 1.717, 23.8], [6.952, 4.562, 21.792], [0.122, 9.788, 19.669], [5.357, 0.861, 16.498], [7.838, 10.102, 14.188], [5.035, 7.262, 16.201], [3.063, 5.579, 14.959], [8.346, 7.311, 17.732], [4.62, 4.77, 16.2], [3.363, 0.77, 18.132], [8.246, 3.735, 12.431], [6.453, 8.994, 17.793], [3.592, 1.576, 15.33], [5.151, 0.65, 19.881], [5.594, 9.228, 13.874], [9.668, 6.766, 14.402], [6.192, 5.785, 9.507], [0.95, 9.952, 15.904], [6.853, 3.29, 18.071], [7.871, 6.275, 13.29], [6.576, 7.903, 12.033], [3.448, 3.156, 18.218]]}, "structure_after_r2SCAN": {"cell_angstrom": [10.5, 10.5, 29.0], "elements": "Si O O O O Si Si O O O Si O Si O O Si Si O Si Si O O O O O O O Si O O Si O O O O O O O Si O Si Si O O Si O Si O O O O Si O O O O Si O O O Si O O Si O O Si O O Si Si Si O Hf Hf O O O O O O O O Hf O Hf O O O O O Hf O Hf O Hf O O O O O Hf Hf O O Hf Hf O O O O O Hf Hf O O O O Hf Hf O O O O Hf Hf O O O O Hf Hf O O Hf Hf O Hf Hf O O O Hf O Ca O Bi Ca O O O O Bi O O Bi Ca Bi O O Ca O", "tags": "000001011011011100101010101100101100001101100101011011011110000110100100221222121111112221212121122121112212111222111122122112111222222112212211111111111111111111", "positions_angstrom": [[2.89, 8.423, 5.769], [7.888, 6.806, 6.117], [8.286, 2.009, 7.096], [9.665, 8.575, 5.621], [4.387, 8.602, 5.194], [9.656, 3.164, 12.289], [6.776, 9.222, 8.651], [4.174, 3.388, 9.663], [8.259, 5.775, 10.678], [8.072, 8.752, 7.787], [4.858, 5.632, 16.72], [0.358, 5.487, 10.021], [1.938, 3.24, 6.836], [7.2, 10.457, 9.611], [8.664, 8.74, 12.25], [9.476, 6.252, 9.745], [1.843, 8.073, 8.31], [3.144, 2.26, 6.357], [9.884, 8.905, 11.267], [1.388, 6.0, 6.311], [6.127, 2.014, 10.558], [4.971, 0.527, 5.604], [1.669, 3.62, 15.004], [1.742, 9.541, 5.412], [5.971, 5.374, 11.506], [8.966, 5.626, 8.306], [9.747, 7.83, 9.985], [7.461, 5.144, 12.037], [0.643, 9.047, 7.769], [0.4, 2.81, 6.532], [0.29, 1.272, 10.128], [2.182, 4.626, 6.073], [3.433, 8.622, 12.205], [0.074, 4.579, 12.413], [7.006, 9.18, 5.359], [5.868, 2.868, 6.048], [1.496, 6.551, 7.842], [10.315, 5.756, 6.014], [2.159, 7.972, 11.491], [6.366, 7.964, 9.592], [8.16, 8.385, 6.192], [6.662, 0.55, 11.074], [10.04, 2.235, 13.498], [10.125, 0.452, 6.141], [8.85, 5.644, 6.682], [1.933, 1.547, 10.124], [0.329, 9.528, 6.231], [2.21, 8.17, 9.865], [4.987, 1.571, 8.108], [10.059, 2.512, 10.855], [2.077, 6.374, 11.826], [9.874, 1.693, 7.113], [10.306, 10.363, 10.694], [5.411, 10.014, 11.411], [2.157, 7.042, 5.334], [0.772, 8.534, 12.081], [4.432, 9.847, 12.74], [2.21, 3.944, 11.074], [7.553, 0.713, 12.343], [5.635, 9.435, 7.524], [4.702, 1.822, 6.515], [6.578, 3.609, 8.41], [3.113, 8.473, 7.386], [1.168, 5.114, 11.354], [10.308, 6.144, 17.688], [1.97, 3.516, 8.421], [2.586, 3.019, 9.829], [10.328, 1.296, 8.598], [8.047, 4.34, 6.218], [5.502, 2.591, 9.24], [7.188, 3.207, 6.94], [5.518, 9.542, 5.91], [3.233, 1.61, 21.447], [10.232, 0.14, 22.84], [10.28, 3.045, 15.364], [6.728, 1.61, 21.452], [4.977, 4.098, 23.217], [4.983, 6.539, 23.268], [4.936, 8.19, 19.682], [4.984, 9.347, 23.213], [-0.219, 3.156, 17.507], [8.372, 5.504, 19.204], [8.487, 8.529, 19.383], [3.268, 9.481, 19.144], [1.537, 0.129, 19.522], [10.177, 4.601, 19.033], [10.229, 4.138, 21.26], [10.227, 6.861, 21.455], [10.238, 9.389, 21.256], [8.715, 8.079, 15.382], [1.485, 9.344, 23.211], [4.663, 8.852, 16.052], [3.23, 4.139, 21.262], [3.108, 4.14, 19.143], [10.23, 1.613, 21.454], [6.848, 4.243, 19.11], [1.54, 8.092, 19.566], [3.23, 6.859, 21.457], [8.478, 4.098, 23.216], [0.61, 8.752, 17.288], [6.735, 6.857, 21.449], [1.46, 1.529, 18.088], [1.709, 6.86, 17.711], [1.557, 5.428, 19.243], [1.484, 1.286, 23.264], [3.233, 0.14, 22.838], [5.067, 1.56, 17.925], [8.476, 6.542, 23.275], [9.33, 4.755, 15.206], [9.953, 0.587, 18.273], [4.992, 3.208, 19.569], [3.236, 9.384, 21.257], [6.731, 5.391, 22.844], [8.479, 2.728, 21.742], [6.191, 5.575, 17.637], [1.07, 1.159, 16.008], [3.329, 8.31, 17.475], [3.769, 0.758, 13.048], [6.729, 0.142, 22.843], [8.48, 7.978, 21.74], [1.796, 6.542, 15.687], [1.478, 4.094, 23.216], [8.484, 9.35, 23.208], [3.604, 5.662, 17.826], [8.446, 1.829, 17.708], [1.48, 7.975, 21.74], [8.751, 1.575, 15.773], [2.892, 9.721, 15.12], [7.068, 0.536, 18.239], [4.978, 1.291, 23.27], [4.98, 2.73, 21.742], [4.983, 7.976, 21.741], [1.474, 6.536, 23.27], [6.731, 9.387, 21.259], [10.226, 5.39, 22.845], [6.54, 9.326, 19.123], [1.444, 2.936, 19.604], [1.481, 2.728, 21.74], [3.228, 5.389, 22.847], [8.49, 2.975, 19.532], [8.478, 1.29, 23.269], [6.732, 4.135, 21.261], [-0.096, 9.371, 19.142], [5.213, 0.593, 16.074], [7.759, 10.415, 14.394], [4.818, 6.891, 15.678], [2.91, 5.209, 14.514], [8.156, 6.977, 17.366], [4.476, 4.39, 15.736], [3.167, 0.422, 17.655], [8.117, 3.686, 12.239], [6.257, 8.655, 17.25], [3.366, 1.399, 15.082], [4.938, 0.223, 19.401], [5.405, 9.174, 13.882], [9.603, 6.611, 14.234], [6.203, 5.826, 9.407], [0.786, 9.616, 15.397], [6.672, 2.937, 17.573], [7.712, 6.185, 13.234], [6.587, 7.902, 12.073], [3.202, 2.795, 17.69]]}, "run_times": ["melt and quench of 2 cells with the learned potential PET-MAD, 64 runs (162 atoms): 3,067 to 6,773 s each on 4 vCPUs (AMD EPYC, Intel Xeon).", "r²SCAN relaxation, 128 runs (162 atoms): 112 to 903 s each on 16 vCPUs (AMD EPYC, Intel Xeon).", "HSE06 single point, 4 runs (162 atoms): 463 to 796 s each on 16 vCPUs (AMD EPYC)."]}